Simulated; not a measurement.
{"formula": "CdAlAsSe", "space_group": "R3m", "property": "point defect", "of": {"defect": "O on As's site"}, "method": {"name": "HSE06 supercell at one k-point, with the atoms held where r²SCAN+rVV10 left them after a search in PBEsol, and corrected for its size", "program": "VASP 6.6.1, with our DFT code for the band gap and the permittivities, and pydefect 0.10.1 for the correction", "known_error": "Twenty donors' levels were 0.13 eV from measured ones on average, but the eight deeper than 0.1 eV were 0.3 off and the worst 1.2."}, "notes": ["Charges from +1 to −1 were calculated, in a supercell of 48 atoms whose images lie 11.0 Å apart. There, at one mean-value k-point, away from Γ, VASP relaxed nine defect structures with PBEsol, and then, with r²SCAN+rVV10, the best at each charge that the defect held. A relaxation stops, often at its first step in the second functional, once it is predicted to gain under 4 meV more in the first or 8 meV in the second, and that gain is counted. One that runs out of steps may have up to 50 meV left. The size correction (after Kumagai and Oba) uses a static permittivity of 10.0 to 10.5 by axis.", "Only the nearest neighbours are listed, so longer bonds may be left out.", "The remaining notes are on the crystal's structure and ground state.", "The gap in r²SCAN+rVV10 is typically 20 to 30% too narrow, by our tests."], "structure": {"cell": {"a": 4.104, "c": 20.663}, "sites": [["Cd", "3a", 0, 0, 0], ["Al", "3a", 0, 0, 0.4935], ["As", "3a", 0, 0, 0.1254], ["Se", "3a", 0, 0, 0.6105]], "relaxed_in": "r²SCAN+rVV10", "starting_structure": "a calculated one, made by putting other elements into a structure from the Materials Project or the Crystallography Open Database and relaxing it with the learned potential PET-OMat"}, "values": {"host_band_gap_eV": 2.01, "stable_charges": [1, -1], "transition_levels": [{"charges": "+1/-1", "above_valence_band_eV": 1.2, "below_conduction_band_eV": 0.8}]}, "ground_state": {"method": "r²SCAN+rVV10", "program": "our DFT code", "energy_above_hull_meV_per_atom": 11, "magnetic_order": "none"}, "notes_on_the_results": {"notes": ["VASP then ran HSE06 on four of the defect's structures and on the perfect cell, with the atoms held. Those are the states that were stable in r²SCAN or might become so, and the hybrid hasn't tested any other charge. The valence-band top is the perfect cell's highest level, moved by r²SCAN's step from its k-point to the true top, and the gap of 2.0 eV is HSE06's by our DFT code.", "As the Fermi level rises through the gap, the defect's charge goes from +1 to −1. (+1/−1) lies 1.20 eV above the valence-band top and 0.80 eV below the conduction-band bottom. It takes more than one electron at once (negative U), and there the charge 0 lies 0.24 eV higher.", "Counting from the valence-band top, the study from r²SCAN+rVV10's energies, in the same gap, has (+1/−1) at 1.07 eV.", "At a charge of +1, it has 3 Al at 1.95 Å, where As had 3 Al at 2.48 Å and 1 Cd at 2.59 Å (of which 1 Cd is now 4.09 Å away), and lies 0.5 Å off the site, and one Cd atom has moved 1.0 Å away from the defect's site. At a charge of −1, it has 2 Al at 1.75 Å and 1 Cd at 2.78 Å, where As had 3 Al at 2.48 Å and 1 Cd at 2.59 Å (of which 1 Al is now 3.40 Å away), and lies 1.1 Å off the site, and one Cd atom has moved 1.2 Å towards the defect's site."]}, "run_times": {"this_property": ["Our DFT code, r²SCAN single point, 2 runs (4 atoms): 6 s (108 k-points) and 7 s (400 k-points) on 4 vCPUs (Intel Xeon 6975P-C).", "Our DFT code, r²SCAN single point with band energies, 3 runs (4 atoms): from 4 s (108 k-points, bands at 3 k-points) to 10 s (108 k-points, bands at 68 k-points) on 4 vCPUs, summing to 21 s.", "Our DFT code, HSE06 single point (4 atoms, 108 k-points): 13 s on 16 vCPUs (AMD EPYC).", "Our DFT code, r²SCAN DFPT Γ-point phonons, permittivity and Born charges with their ground state (4 atoms, 196 k-points, 9×9×9 k-mesh for the density and further k-points of its own for the field's response): 78 s on 4 vCPUs (AMD EPYC).", "pydefect, finite-size charge corrections, 13 runs: 2 to 3 s each on 4 vCPUs, summing to 30 s.", "Its runs, timed or not, include those on the perfect crystal, and the semilocal search for the defect's structures."]}}